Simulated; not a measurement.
{"formula": "AgTe5", "space_group": "Cmcm", "property": "orbital make-up of the electronic states", "method": {"name": "r²SCAN+rVV10, with Löwdin's projections of the states", "program": "our DFT code", "known_error": "In our tests on 61 crystals, our DFT code and VASP agreed within 0.05 eV on a centre and 1 point on a share nine times in ten, but another choice of orbitals often changes a share by 10 to 60% of itself, and typically moves a centre by 0.1 eV, or by 0.3 for an early metal's d and 0.7 for a metal's p."}, "notes": ["Our DFT code projects the states on free atoms' orbitals, made orthogonal by Löwdin's method, and our own script averages over energy, so counts and shares are approximate.", "A shell's centre is the mean energy of the middle 80% of its filled states, over all its element's atoms, and its marks are the means around their 10% and 90% points. Its count includes its share of the bonds, so a formally empty shell has one too.", "Energies are from the Fermi level, and states are counted down to −12 eV, or −17 for Te 5s and Te 5p. A shell may have gaps between its marks, so its centre is a mean and needn't be a level. Weight in a distant band can pull a mark far out, and the centre too.", "Densities of states are of both spins, and are converged to about 5%, except beside narrow peaks and in dips. Those at the Fermi level are averaged over about 0.1 eV, so beside a steep edge they take in its tail.", "The rest of the states lies in shells that aren't named, such as most elements' outer s, or in no orbital, as between the atoms. Most metals' empty p shells aren't projected on, so their neighbours' counts and shares take in part of that weight.", "These states are calculated without spin–orbit coupling, which would split Te 5p."], "values": {"filled_shells": {"Ag 4d": {"electrons_per_atom": 9.8, "centre_eV": -4.58, "lower_mark_eV": -5.3, "upper_mark_eV": -3.4}, "Te 5s": {"electrons_per_atom": 1.9, "centre_eV": -11.47, "lower_mark_eV": -13.2, "upper_mark_eV": -6.7}, "Te 5p": {"electrons_per_atom": 4.1, "centre_eV": -3.2, "lower_mark_eV": -6.4, "upper_mark_eV": -0.7}}, "states_at_the_fermi_level_per_eV_per_atom": 0.53, "mean_states_per_eV_per_atom_in_ranges_from_the_fermi_level": {"−1.5 to 0 eV": 0.58, "−0.3 to 0 eV": 0.52, "0 to 0.3 eV": 0.45, "0 to 1.5 eV": 0.41}, "shares_at_the_fermi_level_percent": {"Te 5p": 86, "Ag 4d": 5, "Te 5s": 4, "the rest": 4}, "states_at_the_fermi_level_per_eV_per_atom_of_its_element": {"Ag 4d": 0.15, "Te 5s": 0.028, "Te 5p": 0.55}}, "structure": {"cell": {"a": 6.099, "b": 8.587, "c": 13.457}, "sites": [["Ag", "4c", 0, 0.1241, 0.25], ["Te", "4c", 0, 0.6183, 0.25], ["Te", "8f", 0, 0.1151, 0.5968], ["Te", "8f", 0, 0.3628, 0.0979]], "relaxed_in": "r²SCAN+rVV10", "starting_structure": "a calculated one from the Alexandria database"}, "ground_state": {"method": "r²SCAN+rVV10", "program": "our DFT code", "energy_above_hull_meV_per_atom": 22, "magnetic_order": "none"}, "notes_on_the_results": {"notes": ["Within 1.5 eV of the Fermi level the density of states, per eV and atom and averaged over about 0.1 eV, is highest (0.64) at −0.50 eV. Within 1.5 eV of the Fermi level it is lowest (0.25) at +0.90 eV."]}, "run_times": {"this_property": ["Our DFT code, r²SCAN+rVV10 single point with density of states (12 atoms, 147 k-points, 845-point k-mesh for the density of states): 45 s on 16 vCPUs (AMD EPYC)."]}}